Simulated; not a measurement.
{"property": "migration barrier of a dopant or an impurity", "host": "TiO2", "host_structure": "anatase", "guest": "Fe", "defect": "interstitial Fe", "charge": 3, "unpaired_electrons": 5, "choice_of_charge": "A rough first look in r²SCAN tried the charges +3, +2, +1 and 0, and set aside 0, for which it had no lowest form that held its carriers. This one was taken as the lowest of the rest over part of the gap. It needn't be the stable one at a given Fermi level.", "definition": "The highest point of the lowest path that was found on which the guest can travel without end in at least one direction, counted from the defect's lowest form (a form is a relaxed local minimum), at a fixed charge and spin. As for diffusion in equilibrium, the path needn't pass through that form, though a guest that starts there has to get out of it first. The guest may take a host atom's site while that atom stays beside it (within 3.3 Å for the lowest form, unless the path has a lower one, and about 4.7 Å on the way, or 0.3 Å more in the larger cell). It leaves out the energy to form the defect, and any trapping at others.", "method": "Plane-wave PAW DFT in our DFT code, on the host's r²SCAN lattice, with the supercell fixed and all atoms free. Forms were relaxed from many starts and joined by climbing-image elastic bands, in r²SCAN at 420 eV, in 96 sites with one mean-value k-point. The search then went on from its low forms and hops in 216 sites with one mean-value k-point. In all it took 143 relaxations and 107 bands in r²SCAN. r²SCAN's barrier is from single points on the deciding structures, at 520 eV with 2×2×2 k-points. HSE06's adds to each of those the change from r²SCAN to HSE06 in the 96-site cell, where both relaxed the forms and the bands. HSE06 had no search of its own. The number of unpaired electrons was held, and a path on which it changes could be lower. A charged cell has a uniform background, and no correction, which would nearly cancel in a barrier. There is no zero-point, thermal, spin–orbit or added dispersion term.", "known_errors": "Against measured barriers of interstitials, r²SCAN missed 13 in covalent semiconductors, mostly silicon, by 0.11 eV on average (at worst 0.75 too low); 5 of H, Li and He in TiO₂, SnO₂ and In₂O₃ by 0.42 eV on average (at worst 1.15 too low); and 10 loosely measured ones, most in nitrides, by 0.43 eV on average (at worst 1.15 too low). HSE06 did about as well. None was of a halogen or in HfO₂, ZrO₂ or Al₂O₃, and a measured barrier can include trapping or be along a harder direction. The search can miss a lower form or path. A second one, with other random starts and twice the effort, moved 3 of 97 barriers by over 0.1 eV. VASP, on the same structures, came within 0.02 eV of 18 r²SCAN barriers of closed-shell defects in hosts with a gap, on average, and 0.11 at worst.", "migration_barrier_eV": {"r2SCAN": 0.77, "HSE06": 0.8}, "r2SCAN_barrier_is_for_travel": "in all three dimensions", "directions": {"about": "These are r²SCAN's as relaxed, and those by extent count from form A. Directions and planes are in the conventional cell, and stand for their equivalents, which together may span more dimensions than one path does. All but the lowest had a lighter search, and so are upper bounds.", "r2SCAN_barriers_by_extent_of_travel_eV": {"in all three dimensions": 0.77}}, "path": {"about": "Structures and energies here are r²SCAN's as relaxed, before the final single points, and energies count from form A. A letter stands for all of a form's copies by symmetry, and a hop may be taken either way. Up to five of the lowest forms are listed, with those on the path. Other atoms than those named may lie well off their sites.", "forms": {"A": {"r2SCAN_energy_eV": 0.0, "is": "Fe between the sites. Nearest to the guest are 5 O at 1.92 to 1.96 Å."}, "B": {"r2SCAN_energy_eV": 0.48, "is": "Fe on a site of Ti, with a displaced Ti atom 2.8 Å from it. Nearest to the guest are 6 O at 1.87 to 2.16 Å."}, "C": {"r2SCAN_energy_eV": 0.56, "is": "Fe on a site of Ti, with a displaced Ti atom 2.9 Å from it. Nearest to the guest are 6 O at 1.88 to 2.12 Å."}}, "hops": [{"hop": 1, "between": ["A", "A"], "largest_moves": "Fe by 2.4 Å", "r2SCAN_energies_along_it_eV": [0.0, 0.53, 0.77, 0.7, 0.23, 0.0], "is_the_highest": true}], "a_sequence_of_hops_that_repeats": [1], "at_the_highest_saddle": "Nearest to the guest are 6 O at 1.90 to 2.06 Å."}, "other_spins_with_energies_over_this_lowest_form": [{"unpaired_electrons": 3, "lowest_form_eV": {"r2SCAN": 0.18, "HSE06": 0.4}, "top_of_its_path_eV": {"r2SCAN": 1.12, "HSE06": 1.35}}], "r2SCAN_as_relaxed_by_sites_in_the_supercell_eV": {"96": 0.75, "216": 0.77, "96, for the larger cell's form and saddle": 0.75}, "structures": {"about": "The cells are the host's r²SCAN ones. The atoms are those within 4.5 Å of the guest, in Å from it, as r²SCAN relaxed them. The saddle needn't lie beside the lowest form.", "space_group": "I4_1/amd (141)", "conventional_cell_ang": [[3.778, 0.0, 0.0], [0.0, 3.778, 0.0], [0.0, 0.0, 9.583]], "supercell_ang": [[0.0, 11.334, -9.583], [-11.334, 0.0, -9.583], [-11.334, 0.0, 9.583]], "lowest_form": ["Fe 0.00 0.00 0.00", "O 0.00 1.74 -0.81", "O 0.00 -1.74 -0.81", "O 1.92 0.00 -0.12", "O -1.92 0.00 -0.12", "O 0.00 0.00 1.96", "Ti 2.03 0.00 1.96", "Ti -2.03 0.00 1.96", "Ti -2.04 2.01 -0.50", "Ti -2.04 -2.01 -0.50", "Ti 2.04 2.01 -0.50", "Ti 2.04 -2.02 -0.50", "O 1.97 1.89 1.48", "O -1.97 1.89 1.48", "O 1.97 -1.90 1.48", "O -1.97 -1.90 1.48", "O 0.00 0.00 -3.24", "Ti 0.00 1.91 -2.90", "Ti 0.00 -1.91 -2.90", "O -1.89 1.94 -2.44", "O 1.89 1.94 -2.44", "O 1.89 -1.94 -2.44", "O -1.89 -1.94 -2.44", "O 1.87 3.80 -0.10", "O -1.87 -3.80 -0.10", "O -1.87 3.80 -0.10", "O 1.87 -3.81 -0.10", "O 1.85 0.00 3.83", "O -1.85 0.00 3.83", "Ti 0.00 0.00 4.36", "O -3.83 1.90 -0.89", "O 3.83 1.90 -0.89", "O -3.83 -1.90 -0.89", "O 3.83 -1.90 -0.89", "O 0.00 -3.74 2.30", "O 0.00 3.74 2.30", "O -3.84 0.00 2.32", "O 3.84 0.00 2.32"], "highest_saddle": ["Fe 0.00 0.00 0.00", "O 0.00 -1.05 1.58", "O 0.00 1.05 -1.58", "O 1.68 0.92 0.75", "O -1.68 0.92 0.75", "O -1.68 -0.92 -0.75", "O 1.68 -0.92 -0.75", "Ti -2.09 1.05 -1.30", "Ti -2.09 -1.05 1.30", "Ti 2.09 -1.05 1.30", "Ti 2.09 1.05 -1.30", "O 0.00 2.88 1.59", "O 0.00 -2.88 -1.59", "O 2.01 2.84 -0.80", "O -2.01 2.84 -0.80", "O -2.01 -2.84 0.80", "O 2.01 -2.84 0.80", "Ti 1.89 2.86 1.21", "Ti -1.89 2.86 1.21", "Ti -1.89 -2.87 -1.21", "Ti 1.89 -2.87 -1.21", "Ti 0.00 -0.96 3.60", "Ti 0.00 0.96 -3.60", "O -1.92 -0.98 3.18", "O 1.92 -0.98 3.18", "O 1.92 0.98 -3.18", "O -1.92 0.98 -3.18", "O 0.00 0.93 3.96", "O 0.00 -0.93 -3.96", "O -3.85 -0.85 1.59", "O 3.85 -0.85 1.59", "O 3.85 0.85 -1.59", "O -3.85 0.85 -1.59"]}, "warnings_in_any_run_including_those_set_aside": {"cutoff_below_recommended": "The cutoff of 420 eV is below the recommended 500 eV.", "changed_orbitals": "An atom's p, d or f electrons moved to other orbitals or atoms between two SCF runs.", "changed_spin": "The magnetic moment of an atom or the cell changed by 0.4 Bohr magnetons between two SCF runs.", "neb_electronic_states": "The barrier may be based on energies from two different electronic states.", "neb_end_point": "The last end point is at least 0.033 eV higher than another geometry on the same side of the energy maximum, so the barrier from this end point is underestimated."}, "run_times": ["a first look at one charge, with several r²SCAN relaxations side by side, in our DFT code (97 atoms): 660 s on 16 vCPUs (AMD EPYC).", "a stretch of the search, which is many r²SCAN relaxations and elastic bands, in our DFT code, 9 runs (97 to 217 atoms): 2,371 to 12,004 s each on 16 vCPUs (AMD EPYC).", "r²SCAN single point, in our DFT code, 6 runs (97 atoms): 18 to 81 s each on 16 vCPUs (AMD EPYC).", "r²SCAN single point, at the higher cutoff and on the finer mesh, in our DFT code, 5 runs (217 atoms): 459 to 516 s each on 16 vCPUs (AMD EPYC).", "relaxations in r²SCAN and then in HSE06, in our DFT code, 3 runs (97 atoms): 215 to 488 s each on 16 vCPUs (AMD EPYC).", "elastic bands in r²SCAN and then in HSE06, with their ends' relaxations, in our DFT code, 2 runs (97 atoms): 1,255 to 1,688 s each on 16 vCPUs (AMD EPYC).", "HSE06 single point, in our DFT code, 2 runs (97 atoms): 135 to 165 s each on 16 vCPUs (AMD EPYC)."]}